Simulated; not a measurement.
{"formula": "CaAu2Sn", "space_group": "P6_3/mmc", "property": "Mössbauer parameters", "of": {"nucleus": "197Au"}, "method": {"name": "r²SCAN", "program": "dft", "known_error": "Those of linear gold(I) were 11 to 38% too small, and those of square-planar gold(III) up to 1.9 mm/s off, most of all where the measured one is near zero."}, "notes": ["Spin–orbit coupling is left out, which can move the gradients at and beside Au and Sn. In our tests it moved some heavy elements' by next to nothing, and Bi's in Bi₂Se₃ by over half.", "The line was fitted to shifts from −1.47 to +2.45 mm/s, so one outside that range may be further off."], "caution": "The crystal's structure or ground state is in some doubt; see the notes after the results.", "structure": {"cell": {"a": 4.731, "c": 9.275}, "sites": [["Ca", "2c", "1/3", "2/3", 0.25], ["Au", "4f", "1/3", "2/3", 0.594], ["Sn", "2a", 0, 0, 0]], "relaxed_in": "r²SCAN", "starting_structure": "a calculated one from the Alexandria database"}, "values": {"sites": {"Au": {"isomer_shift_mm_per_s": null, "quadrupole_splitting_mm_per_s": -0.26, "Vzz_1e21_V_per_m2": -2.45, "asymmetry": 0, "Vzz_axis": "along c (along its bonds to Au and Ca)"}}}, "ground_state": {"method": "r²SCAN", "program": "dft", "energy_above_hull_meV_per_atom": 20, "magnetic_order": "none"}, "notes_on_the_results": {"notes": ["The parameters are for atoms at rest. Velocities are for the γ ray of 77.3 keV. The splitting has the sign of eQVzz, for the ground level's tabulated quadrupole moment Q of +547 mb (Stone, IAEA, INDC(NDS)-0833, 2021).", "At Au the isomer shift comes out as +3.61 mm/s.", "At Au, a coarser mesh of k-points changes the quadrupole splitting by 0.03 mm/s.", "By Löwdin's projections in the DFT code, Au's d orbitals hold 9.68 electrons, and dxy + dx²−y² − (dxz + dyz)/2 − dz² is −0.03, with z along the axis of Vzz. These counts move charge from anions to cations, so they compare only between sites with like neighbours, and to about 0.03 electron. A positive imbalance makes Vzz more positive, but uneven p orbitals, which aren't counted, often outweigh it.", "The isomer shift is against a source in Pt, from the density at the nucleus by a straight line that is fitted to the measured shifts of 12 sites. It misses those by nearly a fifth of their range, so the shift isn't given as a value.", "The remaining notes are on the crystal's structure and ground state.", "Learned potentials relaxed some other structures of this formula and put them higher, and DFT didn't calculate them, so one may still be lower."]}, "run_times": {"this_property": ["r²SCAN single point with electric field gradients (8 atoms, 2,601 k-points): 2.0 min on 4 vCPUs (Intel Xeon).", "r²SCAN single point with electric field gradients on a coarser k-mesh as a check (8 atoms, 1,372 k-points): 53 s on 4 vCPUs (Intel Xeon).", "r²SCAN single point (8 atoms, 726 k-points): 24 s on 4 vCPUs (AMD EPYC).", "Together these used 13 vCPU-minutes."]}}